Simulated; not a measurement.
{"formula": "Sn2TeSe3", "space_group": "Pm", "property": "one free layer's structure and bands, and the energy to peel it off the crystal", "method": {"name": "r²SCAN+rVV10, with HSE06 for the gap that is marked so", "program": "dft", "known_error": "In our tests its exfoliation energies lay within the wide scatter of measurements for three crystals and 35% under the one measurement for a fourth, the gaps of 11 monolayers were on average a fifth narrower than tunnelling spectra give on a substrate (which itself narrows them), and the ionisation energies of three dichalcogenides were within 0.15 eV of the usual values on a substrate, so that with the narrow gaps their affinities came out 0.4 to 0.6 eV too large, while wide-gap BN's ionisation energy was 1.5 eV too small. Those tests were all without HSE06."}, "notes": ["A layer's two faces differ, and the crystal's layers all point one way, so the free layer's energy includes that of the field across it, which the crystal lacks.", "The layer is polar, so its ionisation energies and affinities are for its lower face and then its upper one, by the heights in its structure.", "The layer's other figures leave out spin–orbit coupling.", "The shortest contact between the crystal's layers is Te–Se.", "The layer was relaxed with about 14 Å of vacuum between its images, keeping its symmetry, and wasn't tested for distortions or unstable vibrations. Its cell is converged to about 0.3% by its stress, with any steps made between relaxations in fixed cells.", "The space group and the ground state are the bulk crystal's, as are the sizes of the errors in the later notes, though their warnings about the method hold for the layer too."], "caution": "Some of these results are doubtful; see the notes after them.", "structure": {"free_layer": {"layer_group_in_its_standard_setting": "pm11", "cell": {"a": 3.896, "b": 6.72, "gamma": 90.0}, "columns": ["element", "x", "y", "height_Å"], "atoms": [["Sn", 0.0, 0.0828, 0.114], ["Sn", 0.5, 0.5777, 0.126], ["Te", 0.0, 0.7454, -1.688], ["Se", 0.5, 0.2492, -1.429], ["Se", 0.5, 0.9132, 1.671], ["Se", 0.0, 0.4133, 1.688]], "relaxed_in": "r²SCAN+rVV10"}, "bulk_crystal": {"cell": {"a": 6.366, "b": 3.909, "c": 6.744, "beta": 90.17}, "sites": [["Sn", "1a", 0, 0, 0], ["Sn", "1b", 0.0086, 0.5, 0.5063], ["Te", "1a", 0.7233, 0, 0.3393], ["Se", "1a", 0.2522, 0, 0.6741], ["Se", "1b", 0.2475, 0.5, 0.1677], ["Se", "1b", 0.7596, 0.5, 0.832]], "relaxed_in": "r²SCAN+rVV10", "starting_structure": "a calculated one from the Open Quantum Materials Database"}}, "values": {"exfoliation_energy_meV_per_Å2": 17.3, "exfoliation_energy_meV_per_atom": 76, "layer_band_gap_eV": 0.26, "layer_gap_is_direct": null, "layer_least_direct_gap_eV": 0.34, "layer_least_direct_gap_at": "Γ", "layer_band_gap_hse06_eV": 0.56, "layer_band_gap_with_spin_orbit_eV": 0.19, "layer_ionisation_energy_eV": [5.53, 5.79], "layer_electron_affinity_eV": [5.28, 5.53], "layer_step_in_vacuum_level_eV": 0.25, "layer_magnetic_order": "none", "layer_thickness_between_outermost_nuclei_Å": 3.38, "layer_strain_when_freed_percent": {"least": -0.4, "greatest": -0.3}, "layer_spacing_in_the_crystal_Å": 6.37, "shortest_contact_between_layers_Å": 3.76}, "ground_state": {"method": "r²SCAN+rVV10", "program": "dft", "energy_above_hull_meV_per_atom": 31, "magnetic_order": "none"}, "notes_on_the_results": {"notes": ["The layer's gap comes out indirect, with its valence top at Γ and its conduction bottom at S, but by under 0.1 eV, too little for the method to settle.", "In HSE06, by the DFT code, at the same positions and without spin–orbit coupling or a dipole correction, the layer's gap is 0.56 eV, direct or nearly so. The crystal's gap in HSE06 is 0.39 eV.", "In the DFT code's r²SCAN+rVV10, with no dipole correction, the layer's gap is 0.19 eV with spin–orbit coupling and 0.26 eV without. The gaps alone don't show whether it has inverted the bands.", "The remaining notes are on the crystal's structure and ground state.", "In r²SCAN+rVV10, a gap as narrow as this crystal's is often half the real one, or less."]}, "run_times": {"this_property": ["r²SCAN+rVV10 single point, 9 runs (6 atoms): from 17 s (40 k-points, cell with vacuum) to 33 s (240 k-points) on 4 vCPUs, summing to 3.8 min.", "r²SCAN+rVV10 single point (6 atoms, 240 k-points): 12 s on 16 vCPUs (AMD EPYC).", "r²SCAN+rVV10 relaxation in a fixed cell, 4 runs (6 atoms, 40 k-points, cell with vacuum): from 10 s (4 steps) to 12 s (6 steps) on 16 vCPUs (AMD EPYC), summing to 44 s.", "r²SCAN+rVV10 single point, 2 runs (6 atoms): 14 s (40 k-points, cell with vacuum) and 27 s (30 k-points) on 4 vCPUs.", "r²SCAN+rVV10 single point with band energies, 2 runs (6 atoms, 40 k-points, bands at 78 k-points, cell with vacuum): 12 to 13 s each on 16 vCPUs (AMD EPYC).", "r²SCAN+rVV10 single point with band energies, 2 runs (6 atoms, 40 k-points, bands at 30 k-points, cell with vacuum): 22 to 25 s each on 4 vCPUs.", "HSE06 single point with band energies, 16 runs (6 atoms): from 18 s (30 k-points, bands at 2 k-points) to 51 s (30 k-points, bands at 10 k-points) on 16 vCPUs (AMD EPYC), summing to 11 min.", "HSE06 single point with band energies, 2 runs (6 atoms, 105 k-points): 41 s (bands at 13 k-points) and 44 s (bands at 14 k-points) on 16 vCPUs (AMD EPYC).", "r²SCAN+rVV10+SOC single point with band energies, 2 runs (6 atoms, 30 k-points): 23 s (bands at 13 k-points) and 23 s (with a search for the band edges over many further k-points) on 16 vCPUs (AMD EPYC).", "Together these used 4.3 vCPU-hours."]}}